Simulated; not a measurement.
{"formula": "PdSe", "space_group": "P4_2/mbc", "property": "relaxed structure and ground state", "method": {"name": "r²SCAN+rVV10", "program": "dft", "in_general": "The crystal is relaxed with density functional theory in a plane-wave PAW code, using r²SCAN+rVV10, with spin. That is r²SCAN, a meta-GGA functional, with the nonlocal rVV10 term for dispersion forces. DFT starts from a learned potential's guess (PET-MAD or PET-OMat) where that lies near the starting structure, and from the starting structure too where the guess goes far. A few collinear magnetic orders are tried wherever a moment survives, and the relaxation keeps the starting symmetry unless such an order lowers it. All this is at 0 K, for perfectly ordered crystals, without zero-point energy, spin–orbit coupling or a Hubbard U."}, "values": {"volume_Å3_per_atom": 19.81, "density_g_per_cm3": 7.77, "formation_energy_eV_per_atom": -0.377, "cohesive_energy_eV_per_atom": 3.95, "band_gap_eV": 0.34, "least_direct_gap_eV": 0.5, "magnetic_order": "none"}, "structure": {"cell": {"a": 11.64, "c": 7.018}, "sites": [["Pd", "8g", 0.1127, 0.6127, 0.25], ["Pd", "8h", 0.0452, 0.1298, 0], ["Pd", "8h", 0.2317, 0.3574, 0], ["Se", "8g", 0.4034, 0.9034, 0.25], ["Se", "16i", 0.1098, 0.8228, 0.2252]], "relaxed_in": "r²SCAN+rVV10", "starting_structure": "a measured one from the Crystallography Open Database", "before_relaxation": {"space_group": "P4_2/mbc", "cell": {"a": 11.565, "c": 6.998}, "sites": [["Pd", "8g", 0.1126, 0.6126, 0.25], ["Pd", "8h", 0.0451, 0.1307, 0], ["Pd", "8h", 0.2318, 0.3578, 0], ["Se", "8g", 0.4033, 0.9033, 0.25], ["Se", "16i", 0.1101, 0.823, 0.2248]]}}, "measured": ["Measured at 153 K: a = 11.565 Å and c = 6.998 Å (Zeitschrift für Kristallographie - New Crystal Structures 216, 485, 2001; COD 8101145). The relaxed volume is 1.6% larger. In the measured cell, the relaxed fractional coordinates put every atom within 0.01 Å of its measured place."], "notes_on_the_results": {"notes": ["Relaxed PdSe: space group P4_2/mbc, 48 atoms in the primitive cell, 19.81 Å³ per atom, 7.77 g/cm³", "Neighbours: Pd1 has 4 Se (2 at 2.44 and 2 at 2.45 Å) [PdSe₄ square, angles 81 to 94°]. Pd2 has 4 Se (2 at 2.46 and 2 at 2.48 Å) [PdSe₄ square, angles 80 to 102°]. Pd3 has 4 Se (2 at 2.42 and 2 at 2.46 Å) [PdSe₄ square, angles 80 to 93°]. Se1 has 4 Pd (2 at 2.42 and 2 at 2.44 Å). Se2 has 4 Pd (1 at 2.45, 2 at 2.46 and 1 at 2.48 Å). The shortest Pd–Pd distance is 3.20 Å.", "Formation energy: −0.377 eV per atom, from fcc Pd (space group Fm-3m, ferromagnetic in r²SCAN+rVV10, unlike the real metal; the moments lower it by about 10 meV per atom) and trigonal Se (space group P3_121).", "Magnetism: no moments survive from a start with parallel spins.", "Band gap (r²SCAN+rVV10): 0.34 eV, indirect, from Γ to a point near k = (0.47, 0, 0.5). The least direct gap is 0.50 eV, at a point near k = (0.42, 0, 0.5). Here k is in the reciprocal axes of the conventional cell."]}, "run_times": {"this_calculation": ["The learned potential PET-MAD, first guess at the structure, which DFT may not use (48 atoms): 14 s on 4 vCPUs (AMD EPYC).", "r²SCAN+rVV10 single point, 5 runs (48 atoms): from 16 s (16 k-points, light settings) to 76 s (64 k-points) on 16 vCPUs (AMD EPYC), summing to 3.5 min.", "r²SCAN+rVV10 relaxation (48 atoms, 24 k-points, 5 steps): 31 s on 16 vCPUs (AMD EPYC).", "r²SCAN+rVV10 single point with band energies, 3 runs (48 atoms, 24 k-points): from 29 s (bands at 13 k-points) to 62 s (bands at 16 k-points) on 16 vCPUs (AMD EPYC), summing to 2.2 min.", "Together these used 1.7 vCPU-hours."]}}